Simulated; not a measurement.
{"formula": "C15H15NO6S", "space_group": "P-1", "property": "electric field gradients and quadrupole couplings", "method": {"name": "r²SCAN+rVV10", "program": "dft", "known_error": "In our tests on 74 crystals, 83 quadrupole couplings of various elements lay typically 10% from the measured ones, and within 25% four times in five, though small ones can be far off."}, "notes": ["The gradients are for atoms at rest. Vzz is the tensor's principal value of largest size. A coupling is the size of eQVzz/h, for the isotope's tabulated quadrupole moment Q (Stone, IAEA, INDC(NDS)-0833, 2021). A site's number counts its element's sites in the structure's order.", "Our tests had no ²H, and no ¹⁴N in a molecule. Where water or a CH₃, NH₃ or NH₄ group turns, a measured coupling is an average, and can be far smaller.", "The remaining notes are on the crystal's structure and ground state.", "In a crystal of molecules, the gap in r²SCAN+rVV10 was typically 35 to 45% narrower than by G₀W₀ in our tests."], "caution": "Some of these results are doubtful; see the notes after them.", "structure": {"cell": {"a": 7.616, "b": 9.731, "c": 11.293, "alpha": 67.11, "beta": 74.31, "gamma": 74.65}, "sites": [["C", "2i", 0.0112, 0.0313, 0.1588], ["C", "2i", 0.0196, 0.7946, 0.5993], ["C", "2i", 0.0453, 0.1631, 0.2838], ["C", "2i", 0.1261, 0.6786, 0.3688], ["C", "2i", 0.1745, 0.822, 0.5078], ["C", "2i", 0.238, 0.4843, 0.9323], ["C", "2i", 0.2339, 0.7632, 0.3986], ["C", "2i", 0.2626, 0.5924, 0.9752], ["C", "2i", 0.33, 0.4826, 0.8084], ["C", "2i", 0.3787, 0.6968, 0.8971], ["C", "2i", 0.4019, 0.8142, 0.9434], ["C", "2i", 0.4009, 0.8013, 0.3374], ["C", "2i", 0.4486, 0.5843, 0.7281], ["C", "2i", 0.4545, 0.8861, 0.4017], ["C", "2i", 0.4724, 0.6899, 0.7736], ["H", "2i", -0.0062, 0.1324, 0.0728], ["H", "2i", -0.0172, 0.7372, 0.3664], ["H", "2i", 0.0664, 0.2711, 0.4108], ["H", "2i", 0.0735, 0.0483, 0.8301], ["H", "2i", 0.1241, 0.5663, 0.4439], ["H", "2i", 0.1577, 0.9799, 0.1508], ["H", "2i", 0.1504, 0.402, 0.9941], ["H", "2i", 0.1892, 0.5956, 0.0711], ["H", "2i", 0.188, 0.6641, 0.2744], ["H", "2i", 0.3083, 0.9486, 0.5657], ["H", "2i", 0.3108, 0.81, 0.0371], ["H", "2i", 0.372, 0.9276, 0.872], ["H", "2i", 0.4362, 0.2302, 0.2869], ["H", "2i", 0.455, 0.2021, 0.046], ["H", "2i", 0.518, 0.5815, 0.6313], ["O", "2i", 0.0518, 0.9288, 0.7243], ["O", "2i", 0.1504, 0.2734, 0.841], ["O", "2i", 0.1775, 0.2069, 0.2006], ["O", "2i", 0.2969, 0.4138, 0.6141], ["O", "2i", 0.4004, 0.0666, 0.6271], ["O", "2i", 0.4896, 0.2247, 0.7718], ["N", "2i", 0.3077, 0.8987, 0.5014], ["S", "2i", 0.2956, 0.3504, 0.7522]], "relaxed_in": "r²SCAN+rVV10", "starting_structure": "a measured one from the Crystallography Open Database"}, "values": {"sites": {"C1": {"Vzz_1e21_V_per_m2": 5.15, "asymmetry": 0.1}, "C2": {"Vzz_1e21_V_per_m2": 1.43, "asymmetry": 0.71}, "C3": {"Vzz_1e21_V_per_m2": -3.21, "asymmetry": 0.87}, "C4": {"Vzz_1e21_V_per_m2": 1.15, "asymmetry": 0.04}, "C5": {"Vzz_1e21_V_per_m2": -2.92, "asymmetry": 0.62}, "C6": {"Vzz_1e21_V_per_m2": 3.39, "asymmetry": 0.28}, "C7": {"Vzz_1e21_V_per_m2": 2.77, "asymmetry": 0.49}, "C8": {"Vzz_1e21_V_per_m2": 2.71, "asymmetry": 0.1}, "C9": {"Vzz_1e21_V_per_m2": -2.2, "asymmetry": 0.62}, "C10": {"Vzz_1e21_V_per_m2": 3.73, "asymmetry": 0.13}, "C11": {"Vzz_1e21_V_per_m2": 0.95, "asymmetry": 0.18}, "C12": {"Vzz_1e21_V_per_m2": 3.04, "asymmetry": 0.94}, "C13": {"Vzz_1e21_V_per_m2": 2.95, "asymmetry": 0.26}, "C14": {"Vzz_1e21_V_per_m2": 3.23, "asymmetry": 0.58}, "C15": {"Vzz_1e21_V_per_m2": 2.87, "asymmetry": 0.03}, "H1": {"Vzz_1e21_V_per_m2": 2.73, "asymmetry": 0.1, "isotope": "2H", "quadrupole_coupling_size_MHz": 0.188, "highest_NQR_line_MHz": 0.146}, "H2": {"Vzz_1e21_V_per_m2": 2.74, "asymmetry": 0.03, "isotope": "2H", "quadrupole_coupling_size_MHz": 0.19, "highest_NQR_line_MHz": 0.143}, "H3": {"Vzz_1e21_V_per_m2": 2.91, "asymmetry": 0.1, "isotope": "2H", "quadrupole_coupling_size_MHz": 0.201, "highest_NQR_line_MHz": 0.156}, "H4": {"Vzz_1e21_V_per_m2": 2.74, "asymmetry": 0.08, "isotope": "2H", "quadrupole_coupling_size_MHz": 0.189, "highest_NQR_line_MHz": 0.146}, "H5": {"Vzz_1e21_V_per_m2": 2.75, "asymmetry": 0.02, "isotope": "2H", "quadrupole_coupling_size_MHz": 0.19, "highest_NQR_line_MHz": 0.143}, "H6": {"Vzz_1e21_V_per_m2": 2.76, "asymmetry": 0.1, "isotope": "2H", "quadrupole_coupling_size_MHz": 0.19, "highest_NQR_line_MHz": 0.148}, "H7": {"Vzz_1e21_V_per_m2": 2.82, "asymmetry": 0.06, "isotope": "2H", "quadrupole_coupling_size_MHz": 0.195, "highest_NQR_line_MHz": 0.149}, "H8": {"Vzz_1e21_V_per_m2": 2.86, "asymmetry": 0.07, "isotope": "2H", "quadrupole_coupling_size_MHz": 0.198, "highest_NQR_line_MHz": 0.152}, "H9": {"Vzz_1e21_V_per_m2": 2.82, "asymmetry": 0.04, "isotope": "2H", "quadrupole_coupling_size_MHz": 0.195, "highest_NQR_line_MHz": 0.148}, "H10": {"Vzz_1e21_V_per_m2": 3.09, "asymmetry": 0.14, "isotope": "2H", "quadrupole_coupling_size_MHz": 0.214, "highest_NQR_line_MHz": 0.168}, "H11": {"Vzz_1e21_V_per_m2": 2.86, "asymmetry": 0.05, "isotope": "2H", "quadrupole_coupling_size_MHz": 0.197, "highest_NQR_line_MHz": 0.15}, "H12": {"Vzz_1e21_V_per_m2": 2.76, "asymmetry": 0.02, "isotope": "2H", "quadrupole_coupling_size_MHz": 0.19, "highest_NQR_line_MHz": 0.144}, "H13": {"Vzz_1e21_V_per_m2": 2.88, "asymmetry": 0.07, "isotope": "2H", "quadrupole_coupling_size_MHz": 0.199, "highest_NQR_line_MHz": 0.153}, "H14": {"Vzz_1e21_V_per_m2": 2.78, "asymmetry": 0.03, "isotope": "2H", "quadrupole_coupling_size_MHz": 0.192, "highest_NQR_line_MHz": 0.145}, "H15": {"Vzz_1e21_V_per_m2": 2.8, "asymmetry": 0.06, "isotope": "2H", "quadrupole_coupling_size_MHz": 0.193, "highest_NQR_line_MHz": 0.148}, "O1": {"Vzz_1e21_V_per_m2": 15.5, "asymmetry": 0.42, "isotope": "17O", "quadrupole_coupling_size_MHz": 9.57, "highest_NQR_line_MHz": 2.78}, "O2": {"Vzz_1e21_V_per_m2": 11.3, "asymmetry": 0.17, "isotope": "17O", "quadrupole_coupling_size_MHz": 7.0, "highest_NQR_line_MHz": 2.09}, "O3": {"Vzz_1e21_V_per_m2": -15.2, "asymmetry": 0.0, "isotope": "17O", "quadrupole_coupling_size_MHz": 9.38, "highest_NQR_line_MHz": 2.81}, "O4": {"Vzz_1e21_V_per_m2": 11.5, "asymmetry": 0.14, "isotope": "17O", "quadrupole_coupling_size_MHz": 7.12, "highest_NQR_line_MHz": 2.13}, "O5": {"Vzz_1e21_V_per_m2": -14.7, "asymmetry": 0.18, "isotope": "17O", "quadrupole_coupling_size_MHz": 9.07, "highest_NQR_line_MHz": 2.7}, "O6": {"Vzz_1e21_V_per_m2": 17.1, "asymmetry": 0.92, "isotope": "17O", "quadrupole_coupling_size_MHz": 10.6, "highest_NQR_line_MHz": 2.84}, "N": {"Vzz_1e21_V_per_m2": -6.87, "asymmetry": 0.37, "Vzz_axis": "at 87° to the line to its nearest atom, an H", "isotope": "14N", "quadrupole_coupling_size_MHz": 3.4, "highest_NQR_line_MHz": 2.86}, "S": {"Vzz_1e21_V_per_m2": 8.9, "asymmetry": 0.17, "isotope": "33S", "quadrupole_coupling_size_MHz": 14.9, "highest_NQR_line_MHz": 7.5}}}, "ground_state": {"method": "r²SCAN+rVV10", "program": "dft", "energy_above_hull_meV_per_atom": 240, "magnetic_order": "none"}, "notes_on_the_results": {"notes": ["By Löwdin's projections, N's p orbital along the axis of Vzz holds 1.58 electrons, and the two across it 1.24 each on average. These counts move charge from anions to cations, so they compare only between sites with like neighbours, and to about 0.03 electron. In our tests such counts followed large changes of a gradient, but not always those of about 10%.", "Where the asymmetry is near 1, Vzz's sign and axis say little."]}, "run_times": {"this_property": ["r²SCAN+rVV10 single point with electric field gradients (76 atoms, 60 k-points): 20 s on 16 vCPUs (AMD EPYC).", "r²SCAN+rVV10 single point (76 atoms, 60 k-points): 27 s on 16 vCPUs (AMD EPYC).", "Together these used 13 vCPU-minutes."]}}